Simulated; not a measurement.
{"formula": "AgNb(PO4)2", "space_group": "C2/m", "property": "band gap", "method": {"name": "HSE06, without phonons or spin–orbit coupling, but for the values that name the coupling", "program": "dft", "known_error": "In our tests on 25 oxides of early transition metals to which it gave 2 to 4 eV, HSE06 missed the measured gap, mostly an edge of absorption, by 0.4 eV on average, and was usually too wide."}, "notes": ["Coordinates of k are in the reciprocal axes of the conventional cell."], "structure": {"cell": {"a": 8.635, "b": 5.275, "c": 8.038, "beta": 98.95}, "sites": [["Ag", "2a", 0, 0, 0], ["Nb", "2c", 0, 0, 0.5], ["P", "4i", 0.3177, 0, 0.2892], ["O", "4i", 0.1997, 0, 0.4176], ["O", "4i", 0.2401, 0, 0.1112], ["O", "8j", 0.076, 0.2647, 0.6672]], "relaxed_in": "r²SCAN", "starting_structure": "a calculated one from the Alexandria database"}, "values": {"band_gap_eV": 2.99, "gap_type": "indirect", "valence_top_at": "zone-boundary point k = (0.5, 0.5, −0.5)", "conduction_bottom_at": "Γ", "least_direct_gap_eV": 3.05, "least_direct_gap_at": "zone-boundary point k = (0, 0, 0.5)", "band_gap_with_spin_orbit_eV": 2.94}, "ground_state": {"method": "r²SCAN", "program": "dft", "energy_above_hull_meV_per_atom": 16, "band_gap_eV": 1.89, "magnetic_order": "none"}, "notes_on_the_results": {"notes": ["The gap with spin–orbit coupling is HSE06's, less the 0.05 eV that the coupling takes from the gap in r²SCAN on this structure."]}, "run_times": {"this_property": ["HSE06 single point with band energies (12 atoms, 63 k-points, bands at 7 k-points): 21 s on 16 vCPUs (AMD EPYC).", "r²SCAN+SOC single point with band energies (12 atoms, 63 k-points, with a search for the band edges over many further k-points): 13 s on 16 vCPUs (AMD EPYC).", "Together these used 9.1 vCPU-minutes.", "Of these, the runs added for a study of the band edges with spin–orbit coupling (methods run: r²SCAN+SOC) used 3.5 vCPU-minutes.", "A calculation may also rest on runs that weren't added for it."]}}